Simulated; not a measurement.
{"property": "capture of carriers at a defect's level", "host": "α-Al₂O₃", "formula": "Al2O3", "space_group": "R-3c", "defect": "F on a site of O next to Mg on a site of Al", "symbol": "F_O–Mg_Al", "level": "(+1/0)", "series": ["Capture at the levels of F_O–Mg_Al in α-Al₂O₃", "Capture at the (+1/0) level of F_O in α-Al₂O₃, alone and with a neighbouring defect", "Capture at the (+1/0) level of Mg_Al in α-Al₂O₃, alone and with a neighbouring defect"], "method": "Every value is calculated by DFT, and not measured, in our plane-wave PAW DFT code. Each is under its method's name: the screened hybrid HSE06; DD-r²SCAN, which is r²SCAN with a share of 1/ε∞ = 0.322 of unscreened exact exchange; the middle-range hybrid HISS; or plain r²SCAN, whose gap is too narrow. The cell has 190 sites, on r²SCAN's lattice, with one mean-value k-point and smooth cutoffs centred on 510 eV (HSE06 and HISS) and 570 eV (DD-r²SCAN and r²SCAN). Each charge's start came from a search of many sites, shapes and spins in r²SCAN and HSE06, on an earlier build. HSE06 relaxed those starts. To find two states that a downhill path joins, one charge's structure is then given the other charge and relaxed. Each method relaxed both states at those spins, and followed each along the line through the minima, with closed shells kept unpolarised. Lower electronic states were searched for at both minima's structures, and not at the other points. The points take a looser SCF tolerance than the default, which moved a test's energy by under 0.2 meV. Where the carrier leaves its orbital on the defect, the difference of the two curves is extended as a straight line. Levels have Kumagai and Oba's correction (Phys. Rev. B 89, 195205), and count from that method's own band edges. The ions beyond the cell are added, as a second vibration that a point charge displaces, to the relaxation energies, Huang–Rhys factors, light, barriers and cross-sections. Cross-sections follow Alkauskas, Yan and Van de Walle (Phys. Rev. B 90, 075202), on each method's anharmonic curves. All take HSE06's electron–phonon coupling with the bands within 26 meV of the edge, uncorrected for the cell's charge, and a point charge's Sommerfeld factor at HSE06's harmonic mean mass. That analysis is by our own code. There is no spin–orbit coupling, dispersion term, vibrational entropy or narrowing of the gap by vibrations.", "lab_check": {"result": "This kind missed most of the marks that were set before it was compared with measurements. Only its levels passed. The figures are HSE06's, mostly for Si, Ge and GaN, and no gate oxide or silicon nitride was checked.", "levels": "Passed in HSE06 and DD-r²SCAN, and missed in the other two. 55 of 57 were found, and missed by 0.13 eV on average (10% of the gap), and by up to 0.67. DD-r²SCAN's missed by 0.13, HISS's by 0.18 and r²SCAN's by 0.28. Differences within a host missed by 0.14 eV, which is 90% of their mean size, though those over 0.2 eV had the right sign in 93% of pairs. The only three in oxides (Ga₂O₃ and ZnO) were all about 0.4 eV too shallow (34 to 71% of their depth). HSE06's gaps of GaN and AlN are 8% too narrow, and the other hybrids' 5 to 16% too wide. Oxides' gaps may be further off.", "relaxation_energies": "Missed. 20 were too large by 0.17 eV on average (53% of the measured mean), as an offset and not a factor, and the other hybrids' were larger still. In GaN about 0.07 eV of that comes from how the measured ones are defined. Changes within a host were good to 28%, and those over 0.1 eV had the right sign in 96% of pairs. Ten phonon energies were 37% too low, largely as they leave out the ions beyond the cell.", "light": "Missed. All 16 energies were too low, by 0.45 eV on average (17%; DD-r²SCAN's missed by 12% and HISS's by 11%) and by up to 1.3 in ZnO, though changes over 0.2 eV within a host all had the right sign. Ten widths in GaN were within 11% on average, but their order was unreliable.", "cross_sections": "Missed badly. 30 of 44 got a value. The 16 that release under three times their relaxation energy were off by a median factor of 10, and by up to 10⁵. The other 14 were off by a median factor of about 6,000, and by up to 10¹⁰ or more, nearly all too low, as were all 7 at attractive centres.", "barriers": "Missed. The cross-sections' own had a value for only 11, which missed by 0.02 eV on average, or as much as their size. Of the 16 classical barriers on the curves, 8 were under 0.1 eV, and the rest were 0.12 to 2.3 eV. So a high barrier or a small cross-section here doesn't show that the real capture is slow."}, "known_error": "A random sample, of 69 levels of 25 defects, was repeated in HSE06 in a cell about twice as large, at one k-point. In gaps over 2 eV the levels moved by 0.3% of the gap on average, the relaxation energies by 1.5% of their mean and the barriers by 5% of theirs. In narrower gaps those were 1.3%, 7% and 27%, the last mostly in a few cases. Cross-sections typically moved under twofold, but at worst by over 10⁵ (in Ge). By the later, fuller set of those repeats, about one in nine distances between the minima, and one in seven Huang–Rhys factors, moved by 10% or more. Searching 26 crossings in all coordinates changed their barriers by about 20% of their mean, and lowered 5 by over 0.1 eV. In a small cell, VASP's HSE06 repeated 172 sums of the two relaxation energies to 0.3% of their mean in the wider gaps, and to 0.5% in the narrower. In one more it ended in another electronic state, and was 55% higher. A barrier that rests on an extended curve is rough. Searching 61 defects again, with three times the random moves, found a lower state at 7 of their 183 stable charges (4%).", "definitions": "Q is the mass-weighted distance along the straight line from the higher charge's minimum (x = 0) to the lower's (x = 1). A charge's relaxation energy is its energy at the other's structure above its own minimum. Its phonon energy is from the cell's curvature along Q about that minimum, and its Huang–Rhys factor counts the phonons in its relaxation. A barrier on the curves is the least classical energy at which the two states meet, with the carrier at its band's edge. Tunnelling or a crossing off the line can make a real activation energy far lower, and a repulsive centre's field adds to it. Marcus's is (released − λ)²/4λ, for the mean relaxation energy λ, where the two are within twofold. A capture is inverted if it releases more than the final charge's relaxation energy. Light's energies are vertical ones, between the level and that band's edge. They're given where they lie in the gap and both charges keep the carrier on the defect, and don't show that it glows. A width is at half height, for a Gaussian. It takes one vibration along the line for all those in the cell, and so is narrower than they would give wherever soft and stiff ones both take part. A cross-section is for direct capture by many phonons alone, into one final structure, and is the coefficient over √(3kT/m), with the density-of-states mass. It leaves out capture through excited or hydrogen-like states, other vibrations, Auger capture and light, so a real one can be far larger. The carrier is taken to be in its band, though many oxides trap holes by themselves. A host's atom between the sites, with an empty site beside it, has sometimes just swung aside by about 1 Å, with its bonds whole. A small v is a vacancy.", "band_gap_eV": {"HSE06": 8.11, "DD-r²SCAN": 10.15, "HISS": 9.45, "r²SCAN": 7.15}, "level_above_valence_band_eV": {"HSE06": 0.31, "DD-r²SCAN": 1.33, "HISS": 0.78}, "distance_between_the_minima_u½Å": {"HSE06": 1.5, "DD-r²SCAN": 1.73, "HISS": 1.72}, "longest_move_of_an_atom_Å": {"HSE06": 0.15, "DD-r²SCAN": 0.17, "HISS": 0.17}, "part_of_each_relaxation_energy_from_ions_beyond_the_cell_eV": 0.39, "states": [{"charge": 1, "net_spin_μB": 1, "structure_in_HSE06": "One F lies on a 4-fold site of O, with 3 Al at 1.88 to 2.17 Å and 1 Mg at 1.93 Å. One Mg lies on a 6-fold site of Al, with 5 O at 1.92 to 2.24 Å and 1 F at 1.93 Å. Those two atoms are 1.93 Å apart.", "relaxation_is_a_rough_one_from_an_extended_curve_in": "HSE06, DD-r²SCAN and HISS", "relaxation_energy_eV": {"HSE06": 1.14, "DD-r²SCAN": 1.52, "HISS": 1.49}, "phonon_energy_meV": {"HSE06": 54, "DD-r²SCAN": 58, "HISS": 58}, "Huang_Rhys_factor": {"HSE06": 17.0, "DD-r²SCAN": 23.0, "HISS": 23.0}}, {"charge": 0, "net_spin_μB": 0, "structure_in_HSE06": "One F lies on a 4-fold site of O, with 3 Al at 1.88 to 2.17 Å and 1 Mg at 1.99 Å. One Mg lies on a 6-fold site of Al, with 5 O at 1.93 to 2.08 Å and 1 F at 1.99 Å. Those two atoms are 1.99 Å apart.", "relaxation_energy_eV": {"HSE06": 1.47, "DD-r²SCAN": 1.74, "HISS": 1.74}, "phonon_energy_meV": {"HSE06": 65, "DD-r²SCAN": 64, "HISS": 64}, "Huang_Rhys_factor": {"HSE06": 20.0, "DD-r²SCAN": 25.0, "HISS": 25.0}}], "electron_capture": {"reaction": "F_O–Mg_Al(+1) + e⁻ → F_O–Mg_Al(0)", "centre": "attractive", "energy_released_eV": {"HSE06": 7.81, "DD-r²SCAN": 8.82, "HISS": 8.67}, "barrier_on_the_curves_eV": {"HSE06": "over 2.5", "DD-r²SCAN": "over 2.5", "HISS": "over 2.5"}, "Marcus's_barrier_eV": {"HSE06": "over 2.5", "DD-r²SCAN": "over 2.5", "HISS": "over 2.5"}, "emitted_light_eV": {"HSE06": 6.33, "DD-r²SCAN": 7.09, "HISS": 6.93}, "its_width_at_0_K_eV": {"HSE06": 0.82, "DD-r²SCAN": 0.83, "HISS": 0.83}, "doubts_on_the_cross_section": "In HSE06 the capture releases over three times its relaxation energy, where one vibration gives far too little, and other routes usually take over. The coupling along the line is very weak, as it is where symmetry forbids it, so other vibrations, or a band just past the edge, may carry the capture. An attractive centre often captures much faster through its hydrogen-like states.", "direct_multiphonon_cross_section_at_300_K_cm²": {"HSE06": "under 1e-24", "DD-r²SCAN": "under 1e-24", "HISS": "under 1e-24"}, "in_HSE06": {"coupling_eV_per_u½Å": 0.0037, "coupling_taken_at": "F_O–Mg_Al(+1)", "Sommerfeld_factor_at_300_K": 10.0}}, "hole_capture": {"reaction": "F_O–Mg_Al(0) + h⁺ → F_O–Mg_Al(+1)", "centre": "neutral", "energy_released_eV": {"HSE06": 0.31, "DD-r²SCAN": 1.33, "HISS": 0.78}, "barrier_rests_on_an_extended_curve_in": "HSE06, DD-r²SCAN and HISS", "barrier_on_the_curves_eV": {"DD-r²SCAN": 0.01}, "Marcus's_barrier_eV": {"HSE06": 0.19, "DD-r²SCAN": 0.01, "HISS": 0.11}, "absorbed_light_that_frees_the_carrier_eV": {"HSE06": 1.78, "DD-r²SCAN": 3.06, "HISS": 2.51}, "doubts_on_the_cross_section": "A value over 2.0e-14 cm² passes what s-wave scattering allows at 300 K, so it only shows that the capture is very fast.", "direct_multiphonon_cross_section_at_300_K_cm²": {"HSE06": 1.3e-16, "DD-r²SCAN": 2.2e-14, "HISS": 1.5e-15}, "its_range_among_the_hybrids_in_decades": 2.2, "in_HSE06": {"coupling_eV_per_u½Å": 0.063, "coupling_taken_at": "F_O–Mg_Al(+1)", "Sommerfeld_factor_at_300_K": 1.0, "coefficient_at_300_K_cm³_per_s": 1e-09, "cross_section_cm²": {"150 K": 8.1e-17, "450 K": 2.5e-16}, "its_activation_energy_near_300_K_eV": 0.04}}, "agreement_between_methods": {"the_level_lies": {"in the gap's lower half": "HSE06, DD-r²SCAN and HISS"}, "the_lower_barrier_on_the_curves_is": {"the hole's": "HSE06, DD-r²SCAN and HISS"}, "the_electron's_capture_is": {"inverted": "HSE06, DD-r²SCAN and HISS"}, "the_hole's_capture_is": {"not inverted": "HSE06, DD-r²SCAN and HISS"}, "range_of_λ_among_the_hybrids_as_percent_of_its_mean": 21}, "atoms_in_HSE06": {"orbital_that_takes_the_carrier": "By Löwdin's projections at x = 0.5 and one k-point, which can make like atoms differ, it has 49% on O5 (mostly p) and 17% on O7 (mostly p), and 10% on the half of the atoms that is furthest from the defect.", "bonds_and_near_distances_that_change_most_Å_from_+1_to_0": ["O5–Mg1 2.240 → 2.018", "O5–O7 2.45 → 2.67", "Al4–O5 2.061 → 1.941", "Al5–O5 1.945 → 1.841", "Al6–O8 1.871 → 1.969", "Al5–O6 1.898 → 1.996", "O7–Al7 2.048 → 1.954"], "columns": "atom | place at x = 0, in Å from the defect's middle | move to x = 1, in Å | moments at x = 0 and 1, in μB | Bader charges likewise", "nearest_atoms": ["F1 | -0.43 0.75 -0.42 | 0.01 -0.02 0.00 | 0.00 0.00 | -0.94 -0.94", "Mg1 | 0.43 -0.75 0.42 | 0.05 -0.05 0.04 | 0.01 0.00 | 1.75 1.75", "Al1 | 0.52 2.11 -1.30 | 0.00 -0.01 0.01 | 0.00 0.00 | 2.59 2.59", "O1 | -0.30 -2.34 -0.38 | -0.01 0.01 -0.02 | 0.01 0.00 | -1.71 -1.72", "O2 | 2.19 -0.64 -0.37 | 0.01 0.03 -0.04 | 0.02 0.00 | -1.70 -1.72", "O3 | -1.03 -0.72 1.84 | -0.03 0.01 0.00 | 0.00 0.00 | -1.71 -1.72", "O4 | 1.21 0.50 1.86 | 0.00 0.05 -0.01 | 0.02 0.00 | -1.70 -1.72", "Al2 | -2.01 0.65 -1.75 | 0.00 -0.01 0.00 | 0.00 0.00 | 2.59 2.59", "Al3 | -2.02 0.62 1.06 | 0.00 0.00 -0.01 | 0.00 0.00 | 2.59 2.59", "O5 | 1.23 -2.17 1.96 | -0.05 0.11 -0.09 | 0.61 0.00 | -1.17 -1.72", "Al4 | 0.44 -0.69 3.15 | 0.01 -0.05 -0.06 | 0.01 0.00 | 2.59 2.59", "Al5 | 0.41 -3.58 0.90 | 0.04 0.10 0.07 | 0.01 0.00 | 2.59 2.59", "Al6 | 2.94 -2.12 2.69 | -0.12 -0.01 -0.04 | 0.01 0.00 | 2.59 2.59", "O6 | -0.29 -4.80 -0.37 | 0.01 0.01 0.01 | 0.00 0.00 | -1.73 -1.72", "O7 | 2.07 -3.37 3.92 | 0.04 -0.02 0.07 | 0.19 0.00 | -1.56 -1.73", "O8 | 4.30 -2.11 3.98 | -0.01 -0.01 -0.01 | 0.00 0.00 | -1.73 -1.73", "Al7 | 2.82 -2.08 5.32 | 0.00 -0.04 -0.03 | 0.00 0.00 | 2.59 2.59"]}, "curves_in_HSE06": {"columns": "x | Q in u½Å | the cell's energy in eV above its own minimum, of F_O–Mg_Al(+1) | of F_O–Mg_Al(0). Brackets mark a point that the curve leaves out, as one charge's electrons are changing their state there or before it, and a dash one that wasn't obtained.", "points": ["-1.73 | -2.59 | 2.607 | 7.639", "-1.28 | -1.92 | 1.405 | 5.378", "-0.85 | -1.28 | 0.609 | 3.583", "-0.44 | -0.66 | 0.159 | 2.202", "0.00 | 0.00 | 0.000 | 1.080", "0.25 | 0.38 | 0.046 | 0.615", "0.50 | 0.75 | 0.171 | 0.277", "0.75 | 1.13 | (0.322) | 0.070", "1.00 | 1.50 | (0.402) | 0.000", "1.35 | 2.03 | (0.559) | 0.147", "1.71 | 2.57 | (1.009) | 0.611", "2.06 | 3.10 | (1.791) | 1.415", "2.42 | 3.63 | (2.969) | 2.621"]}, "host_crystal": {"primitive_cell_Å": ["-4.7596 0.0000 0.0000", "2.3798 -4.1219 0.0000", "-2.3798 1.3740 4.3321"], "supercell_matrix": [[-2, -3, -1], [0, 2, -1], [3, 0, -1]], "nearest_image_Å": 12.7, "means_over_directions_in_r²SCAN": {"optical_permittivity": 3.1, "static_permittivity": 10.1, "mean_longitudinal_optical_phonon_meV": 108}, "masses_of_one_band_and_valley_in_HSE06": {"electron": {"density_of_states": 0.38, "harmonic_mean": 0.38}, "hole": {"density_of_states": 2.1, "harmonic_mean": 0.9}}}, "notes_on_the_results": {"notes_with_values_in_HSE06_unless_they_name_another_method": ["In r²SCAN a carrier spread over the cell on relaxing, so there are no values."]}, "run_times": ["HSE06 relaxation and search for lower electronic states in our DFT code, 3 runs (190 atoms): 21 to 33 s each on one H100.", "HSE06 in our DFT code: both charges' relaxations, the points of both curves, and the searches for lower electronic states (190 atoms): 187 s on one H100.", "HSE06 relaxation of the perfect supercell, and band edges in the primitive cell, in our DFT code (190 atoms): 22 s on one H200.", "HSE06 electron–phonon couplings with the band edges in our DFT code (190 atoms): 85 s on one H100.", "DD-r²SCAN in our DFT code: both charges' relaxations, the points of both curves, and the searches for lower electronic states (190 atoms): 267 s on one H100.", "DD-r²SCAN relaxation of the perfect supercell, and band edges in the primitive cell, in our DFT code (190 atoms): 15 s on one H100.", "HISS in our DFT code: both charges' relaxations, the points of both curves, and the searches for lower electronic states (190 atoms): 230 s on one H100.", "HISS relaxation of the perfect supercell, and band edges in the primitive cell, in our DFT code (190 atoms): 28 s on one H200.", "r²SCAN in our DFT code: both charges' relaxations, the points of both curves, and the searches for lower electronic states (190 atoms): 459 s on 32 vCPUs (Intel Xeon 6975P-C).", "r²SCAN relaxation of the perfect supercell, and band edges in the primitive cell, in our DFT code (190 atoms): 20 s on 32 vCPUs (Intel Xeon)."]}